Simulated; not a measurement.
{"formula": "Zr2NbPt9", "space_group": "P4/mmm", "property": "electric field gradients and quadrupole couplings", "method": {"name": "r²SCAN", "program": "dft", "known_error": "These runs use the DFT code's usual PAW data, as the ground state did."}, "notes": ["The gradients are for atoms at rest. Vzz is the tensor's principal value of largest size. A coupling is the size of eQVzz/h, for the isotope's tabulated quadrupole moment Q (Stone, IAEA, INDC(NDS)-0833, 2021). A site's number counts its element's sites in the structure's order.", "Spin–orbit coupling is left out, which can move the gradients at and beside Pt. In our tests it moved some heavy elements' by next to nothing, and Bi's in Bi₂Se₃ by over half.", "The gradients are those of the magnetic state, whose order, uneven filling of the orbitals or slight distortion can give a site a gradient or an asymmetry that the structure's symmetry forbids. Where it makes a site's atoms differ, the largest is given. An NQR line leaves out the hyperfine field of that order, which would split it."], "caution": "Some of these results are doubtful; see the notes after them.", "structure": {"cell": {"a": 4.001, "c": 12.049}, "sites": [["Zr", "2g", 0, 0, 0.3328], ["Nb", "1a", 0, 0, 0], ["Pt", "1c", 0.5, 0.5, 0], ["Pt", "2e", 0, 0.5, 0.5], ["Pt", "2h", 0.5, 0.5, 0.3315], ["Pt", "4i", 0, 0.5, 0.1632]], "relaxed_in": "r²SCAN", "starting_structure": "a calculated one from the Alexandria database"}, "values": {"sites": {"Zr": {"Vzz_1e21_V_per_m2": -0.12, "asymmetry": 0.0, "isotope": "91Zr", "quadrupole_coupling_size_MHz": 0.501, "highest_NQR_line_MHz": 0.15}, "Nb": {"Vzz_1e21_V_per_m2": 2.46, "asymmetry": 0.0, "isotope": "93Nb", "quadrupole_coupling_size_MHz": 19.0, "highest_NQR_line_MHz": 3.17}, "Pt1": {"Vzz_1e21_V_per_m2": -2.02, "asymmetry": 0.0, "Vzz_axis": "along c"}, "Pt2": {"Vzz_1e21_V_per_m2": -9.42, "asymmetry": 0.2, "Vzz_axis": "at right angles to c"}, "Pt3": {"Vzz_1e21_V_per_m2": -10.1, "asymmetry": 0.0, "Vzz_axis": "along c"}, "Pt4": {"Vzz_1e21_V_per_m2": -7.77, "asymmetry": 0.15, "Vzz_axis": "at right angles to c"}}}, "ground_state": {"method": "r²SCAN", "program": "dft", "energy_above_hull_meV_per_atom": 73, "magnetic_order": "ferromagnetic", "kind_of_order_is_decided_in_this_method": false}, "notes_on_the_results": {"notes": ["By Löwdin's projections in the DFT code, Pt2's d orbitals hold 8.98 electrons, and dxy + dx²−y² − (dxz + dyz)/2 − dz² is −0.02, with z along the axis of Vzz; Pt3's d orbitals hold 8.98 electrons, and dxy + dx²−y² − (dxz + dyz)/2 − dz² is −0.02, with z along the axis of Vzz; Pt4's d orbitals hold 8.96 electrons, and dxy + dx²−y² − (dxz + dyz)/2 − dz² is −0.04, with z along the axis of Vzz. These counts move charge from anions to cations, so they compare only between sites with like neighbours, and to about 0.03 electron. A positive imbalance makes Vzz more positive, but uneven p orbitals, which aren't counted, often outweigh it.", "The gradient at Pt1, Pt2, Pt3 and Pt4 is what is left of large parts that cancel.", "At Zr and Nb, a coarser mesh of k-points may change the gradient by up to a quarter, or by 0.04 × 10²¹ V/m² where it is small.", "We haven't compared a gradient at Pt1, Pt2, Pt3 and Pt4 with measurement, so the known error doesn't cover it.", "The remaining notes are on the crystal's structure and ground state.", "The magnetic order is undecided, since the lowest states are too close to rank with confidence. DFT often gives a metal weak moments that the real one lacks, so this one's may not be real."]}, "run_times": {"this_property": ["r²SCAN single point with electric field gradients (12 atoms, 968 k-points, spin-polarised): 49 s on 16 vCPUs (Intel Xeon).", "r²SCAN single point with electric field gradients on a coarser k-mesh as a check (12 atoms, 432 k-points, spin-polarised): 2.1 min on 4 vCPUs (Intel Xeon).", "r²SCAN single point (12 atoms, 432 k-points, spin-polarised): 69 s on 16 vCPUs (Intel Xeon).", "Together these used 40 vCPU-minutes."]}}